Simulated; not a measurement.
{"formula": "Co6NiRh", "space_group": "P-6m2", "property": "magnetic moments under pressure", "method": {"name": "r²SCAN, from cells of slightly less and more volume with the shape and atoms relaxed, at 0 K", "program": "dft", "known_error": "In our tests of r²SCAN on three strongly magnetic metals, the net moment's fall with pressure was within 12% of the measured one in two of them, but three times too small in YFe₂, and in 29 crystals whose d ln m/d ln V was 1 or more, another meta-GGA found no magnetic order in half, and typically differed by a factor of two in the rest."}, "notes": ["The remaining notes are on the crystal's structure and ground state.", "r²SCAN puts the magnetic metals Cr, Fe and Co too low in energy beside many of their compounds, so one that has been made can seem unstable, most of all where that element is among its competing phases.", "r²SCAN can give a metal moments that are too large, or that the real one lacks, and can choose the wrong order."], "caution": "The crystal's structure or ground state is in some doubt; see the notes after the results.", "structure": {"cell": {"a": 5.049, "c": 4.042}, "sites": [["Co", "3j", 0.5067, 0.4933, 0], ["Co", "3k", 0.8321, 0.1679, 0.5], ["Ni", "1a", 0, 0, 0], ["Rh", "1d", "1/3", "2/3", 0.5]], "relaxed_in": "r²SCAN", "starting_structure": "a calculated one from the Alexandria database"}, "values": {"log_moment_slope_with_log_volume": 0.71, "hydrostatic_bulk_modulus_GPa": 219}, "ground_state": {"method": "r²SCAN", "program": "dft", "energy_above_hull_meV_per_atom": 31, "magnetic_order": "ferromagnetic"}, "notes_on_the_results": {"notes": ["With 2% less and more volume (steps of 0.02 in ln V), and the shape and atoms relaxed, in the same magnetic order, the pressure changes by +4.56 and −4.21 GPa, which is a bulk modulus of 219 GPa. Each 1% of volume changes a by 0.35% and c by 0.30%.", "The integral of the spin density's size, which is 1.82 μB per atom, changes by −1.50% when squeezed and by +1.33% when stretched, so d ln m/d ln V is 0.71. The net moment changes by −0.185 and +0.157 μB per formula unit.", "The remaining notes are on the crystal's structure and ground state.", "The ground state leaves out spin–orbit coupling, which is strong on Rh, and can change or remove the moments, and with them the order and any gap."]}, "run_times": {"this_property": ["r²SCAN relaxation in a fixed cell, 5 runs (8 atoms, 1,200 k-points, spin-polarised): from 16 s (1 step) to 29 s (3 steps) on 16 vCPUs (AMD EPYC), summing to 1.9 min."]}}